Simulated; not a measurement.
{"formula": "V5Rh4Pd", "space_group": "P4/mmm", "property": "relaxed structure and formation energy", "method": {"name": "r²SCAN", "program": "dft", "known_error": "On magnetic metals in our tests, it missed measured formation enthalpies by 0.08 eV per atom and volumes by 2% on average. Its competing phases and elements may have used any of our builds. Put on one zero, their energies agreed within 0.13 meV per atom in nine of ten, but about one magnetic run in fifty ended in another state."}, "notes": ["A learned potential took the relaxation's first steps, and DFT finished it. No distortion of lower symmetry was looked for, except any that an order of spins or orbitals brings, so the crystal may be unstable against one.", "The hull is built from a list of measured and predicted phases of these elements, in the same method. Most of those were relaxed by a learned potential and then loosely by DFT, which in a few left the potential's cell as it was.", "In our tests the cohesive energies of 22 transition metals missed by 0.4 eV per atom on average, and a compound carries its elements' errors in proportion.", "The states at the Fermi level are averaged over about 0.1 eV.", "A label such as V1 counts that element's sites, in the structure's order.", "The formation energy is relative to bcc V, fcc Rh and fcc Pd (ferromagnetic in r²SCAN, unlike the real metal; the moments lower that metal by about 10 meV per Pd atom).", "Our list of phases has no other structure of this formula, so none was compared.", "r²SCAN can give a metal moments that are too large, or that the real one lacks, and can choose the wrong order."], "structure": {"cell": {"a": 2.717, "c": 18.395}, "sites": [["V", "1a", 0, 0, 0], ["V", "2g", 0, 0, 0.1975], ["V", "2g", 0, 0, 0.3943], ["Rh", "2h", 0.5, 0.5, 0.0982], ["Rh", "2h", 0.5, 0.5, 0.2953], ["Pd", "1d", 0.5, 0.5, 0.5]], "relaxed_in": "r²SCAN", "before_relaxation": {"source": "a calculated one from the Alexandria database", "space_group": "P4/mmm", "cell": {"a": 2.734, "c": 18.515}, "sites": [["V", "1a", 0, 0, 0], ["V", "2g", 0, 0, 0.1979], ["V", "2g", 0, 0, 0.3946], ["Rh", "2h", 0.5, 0.5, 0.0984], ["Rh", "2h", 0.5, 0.5, 0.2974], ["Pd", "1d", 0.5, 0.5, 0.5]]}}, "values": {"formation_energy_eV_per_atom": -0.366, "energy_above_hull_meV_per_atom": 50, "cohesive_energy_eV_per_atom": 5.29, "band_gap_eV": 0.0, "states_at_fermi_level_per_eV_per_atom": 0.9, "unenhanced_sommerfeld_coefficient_mJ_per_K2_per_mol_of_atoms": 2.12, "density_g_per_cm3": 9.45, "volume_Å3_per_atom": 13.58, "magnetic_order": "antiferromagnetic", "kind_of_order_is_decided_in_this_method": true, "net_moment_μB_per_formula_unit": 0.0, "dimensions_of_bonding": 3, "is_polar": false, "nearest_neighbours_Å": {"V–Rh": 2.63, "Pd–Pd": 2.72}, "neighbours": {"V1": "8 Rh at 2.64 Å and 4 V at 2.72 Å [cuboctahedron]", "V2": "8 Rh (4 at 2.63 and 4 at 2.65 Å) and 4 V at 2.72 Å [cuboctahedron]", "V3": "4 Rh at 2.65 Å, 4 V at 2.72 Å and 4 Pd at 2.73 Å [cuboctahedron]", "Rh1": "8 V (4 at 2.64 and 4 at 2.65 Å) and 4 Rh at 2.72 Å [cuboctahedron]", "Rh2": "8 V (4 at 2.63 and 4 at 2.65 Å) and 4 Rh at 2.72 Å [cuboctahedron]", "Pd": "4 Pd at 2.72 Å and 8 V at 2.73 Å [cuboctahedron]"}, "shortest_distances_of_other_pairs_Å": {"Rh–Pd": 3.76}, "lowest_mixture_of_other_formulas": [{"formula": "VRh", "space_group": "Cmmm", "share_of_atoms": 0.75, "formation_energy_eV_per_atom": -0.442, "structure_is_from": "the Materials Project"}, {"formula": "VPd2", "space_group": "Immm", "share_of_atoms": 0.15, "formation_energy_eV_per_atom": -0.314, "structure_is_from": "the Materials Project"}, {"formula": "V3Rh", "space_group": "Pm-3n", "share_of_atoms": 0.1, "formation_energy_eV_per_atom": -0.365, "structure_is_from": "the Materials Project"}], "energy_above_that_mixture_meV_per_atom": 50}, "run_times": {"relaxation_and_ground_state": ["The learned potential PET-OMat, first guess at the structure, which DFT may not use (10 atoms): 9 s on 4 vCPUs (AMD EPYC).", "r²SCAN single point, 11 runs (10 atoms): from 13 s (400 k-points, light settings) to 59 s (400 k-points, spin-polarised, light settings) on 4 vCPUs (AMD EPYC), summing to 5.2 min.", "r²SCAN single point, 4 runs (20 atoms, spin-polarised): from 22 s (200 k-points, light settings) to 88 s (392 k-points) on 16 vCPUs (AMD EPYC), summing to 3.0 min.", "r²SCAN relaxation, 7 runs: from 14 s (10 atoms, 784 k-points, 4 steps) to 2.7 min (20 atoms, 392 k-points, spin-polarised, 6 steps) on 16 vCPUs (AMD EPYC), summing to 6.0 min.", "r²SCAN relaxation (10 atoms, 288 k-points, 5 steps): 24 s on 4 vCPUs (AMD EPYC).", "r²SCAN single point with band energies (20 atoms, 392 k-points, bands at 111 k-points, spin-polarised): 62 s on 16 vCPUs (AMD EPYC).", "Together these used 3.1 vCPU-hours."]}}